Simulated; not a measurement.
{"formula": "K3VSi2O7", "space_group": "Cmcm", "property": "magnetic ground state among collinear orders", "method": {"name": "r²SCAN+U (U = 1 eV on V)", "program": "dft", "known_error": "On oxides and halides with a U in our tests, it told rightly whether a magnet has a net moment or is an antiferromagnet in 158 of 184, missed measured ordered moments by 0.3 μB on average, and gave an order to 10 of 11 that really have none. Its competing phases and elements may have used any of our builds. Put on one zero, their energies agreed within 0.13 meV per atom in nine of ten, but about one magnetic run in fifty ended in another state."}, "notes": ["The moments are spins alone, and a site's is that within a sphere whose radius is about 0.4 of its atom's shortest bond.", "In our tests on oxides, the gap in r²SCAN with a U missed measured ones by 0.5 eV on average, and was about as often too wide as too narrow.", "With a U, an order of the d orbitals can distort a crystal far more than it really does."], "caution": "Some of these results are doubtful; see the notes after them.", "values": {"magnetic_order": "antiferromagnetic", "kind_of_order_is_decided_in_this_method": true, "net_moment_μB_per_formula_unit": 0.0, "site_moments_μB": {"V": [1.57, -1.57]}, "list_of_orders": [{"order": "the ground state's order (spins opposed in none of the V–V pairs at 5.48 Å, all at 5.55 Å and none at 6.73 Å)", "energy_meV_per_magnetic_atom": -2.5}, {"order": "spins opposed in none of the V–V pairs at 5.48 Å, all at 5.55 Å and all at 6.73 Å", "energy_meV_per_magnetic_atom": -2.5}, {"order": "spins opposed in none of the V–V pairs at 5.48 Å, all at 5.55 Å and half at 6.73 Å", "energy_meV_per_magnetic_atom": -2.5}, {"order": "spins opposed in all of the V–V pairs at 5.48 Å, half at 5.55 Å and all at 6.73 Å", "energy_meV_per_magnetic_atom": -1.7}, {"order": "parallel spins", "energy_meV_per_magnetic_atom": 0}]}, "structure": {"cell": {"a": 5.48, "b": 9.649, "c": 13.459}, "sites": [["K", "4c", 0, 0.007, 0.25], ["K", "8f", 0, 0.3351, 0.0949], ["V", "4a", 0, 0, 0], ["Si", "8f", 0, 0.3345, 0.6272], ["O", "4c", 0, 0.6464, 0.25], ["O", "8f", 0, 0.1722, 0.5994], ["O", "16h", 0.2425, 0.4124, 0.5862]], "relaxed_in": "r²SCAN+U (U = 1 eV on V)", "starting_structure": "a guess, made by putting other elements into another crystal's structure, and relaxing or resizing it with learned potentials"}, "ground_state": {"method": "r²SCAN+U", "program": "dft", "energy_above_hull_meV_per_atom": 0}, "notes_on_the_results": {"notes": ["By their coarse meshes of k-points, the list's energies can be several meV off.", "The crystal's relaxation began in space group P6_3/mmc with 26 atoms in the primitive cell, and didn't keep that symmetry.", "Spins are parallel out to 5.48 Å, and opposed in all of the V–V pairs at 5.55 Å and in none at 6.73 Å. The spins form alternating (010) layers, 4.8 Å apart. In the usual hexagonal axes of the undistorted crystal, they are (100) layers.", "This is the lowest state found from ten collinear starts. The list's distances and energies, per V, are from rougher runs with fewer k-points, on the structure relaxed from parallel spins. With the full k-points, and relaxed only where that promised a gain, this state lies 2.5 meV per V below parallel spins. Relaxing this order promised next to no gain, so its structure is the one to which the parallel start relaxed. The list leaves out further states, from −1.7 up.", "The electrons with a U may settle in several states, and this is the lowest that a search found in this cell. The orbitals with a U have less symmetry than the starting structure, and the atoms were free to follow. A run that starts from free atoms' orbitals, with high parallel spins, ends instead in a metal. That lies 25 meV per atom above the lowest state that a search of the orbitals finds, with both on a starting guess that a learned potential had relaxed and DFT hadn't."]}}